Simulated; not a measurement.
{"formula": "Sc2ZrNi4Ge2Si2", "space_group": "Immm", "property": "orbital make-up of the electronic states", "method": {"name": "r²SCAN, with Löwdin's projections of the states", "program": "our DFT code", "known_error": "In our tests on 61 crystals, our DFT code and VASP agreed within 0.05 eV on a centre and 1 point on a share nine times in ten, but another choice of orbitals often changes a share by 10 to 60% of itself, and typically moves a centre by 0.1 eV, or by 0.3 for an early metal's d and 0.7 for a metal's p."}, "notes": ["Our DFT code projects the states on free atoms' orbitals, made orthogonal by Löwdin's method, and our own script averages over energy, so counts and shares are approximate.", "A shell's centre is the mean energy of the middle 80% of its filled states, over all its element's atoms, and its marks are the means around their 10% and 90% points. Its count includes its share of the bonds, so a formally empty shell has one too.", "Energies are from the Fermi level, and states are counted down to −12 eV, or −17 for Sc 3d, Zr 4d, Ge 4s, Ge 4p and Si 3p. A shell may have gaps between its marks, so its centre is a mean and needn't be a level. Weight in a distant band can pull a mark far out, and the centre too.", "Densities of states are of both spins, and are converged to about 5%, except beside narrow peaks and in dips. Those at the Fermi level are averaged over about 0.1 eV, so beside a steep edge they take in its tail.", "The rest of the states lies in shells that aren't named, such as most elements' outer s, or in no orbital, as between the atoms. Most metals' empty p shells aren't projected on, so their neighbours' counts and shares take in part of that weight.", "The d shell of Sc is wide enough to take in part of the neighbours' states, so its weight in the filled states and at the Fermi level can be too high."], "structure": {"cell": {"a": 3.83, "b": 6.476, "c": 12.775}, "sites": [["Sc", "4i", 0, 0, 0.3723], ["Zr", "2b", 0, 0.5, 0.5], ["Ni", "8l", 0, 0.1963, 0.1818], ["Ge", "4g", 0, 0.3008, 0], ["Si", "4j", 0.5, 0, 0.2181]], "relaxed_in": "r²SCAN", "starting_structure": "a calculated one from the Open Quantum Materials Database"}, "values": {"filled_shells": {"Sc 3d": {"electrons_per_atom": 2.0, "centre_eV": -2.37, "lower_mark_eV": -7.0, "upper_mark_eV": -0.4}, "Zr 4d": {"electrons_per_atom": 3.2, "centre_eV": -2.44, "lower_mark_eV": -6.7, "upper_mark_eV": -0.5}, "Ni 3d": {"electrons_per_atom": 8.9, "centre_eV": -2.25, "lower_mark_eV": -3.8, "upper_mark_eV": -1.0}, "Ge 4s": {"electrons_per_atom": 1.4, "centre_eV": -9.11, "lower_mark_eV": -10.9, "upper_mark_eV": -5.6}, "Ge 4p": {"electrons_per_atom": 3.2, "centre_eV": -3.11, "lower_mark_eV": -6.0, "upper_mark_eV": -0.9}, "Si 3p": {"electrons_per_atom": 3.2, "centre_eV": -3.77, "lower_mark_eV": -5.8, "upper_mark_eV": -0.9}}, "states_at_the_fermi_level_per_eV_per_atom": 0.48, "mean_states_per_eV_per_atom_in_ranges_from_the_fermi_level": {"−1.5 to 0 eV": 0.78, "−0.3 to 0 eV": 0.51, "0 to 0.3 eV": 0.44, "0 to 1.5 eV": 0.38}, "shares_at_the_fermi_level_percent": {"Ni 3d": 40, "Sc 3d": 19, "Zr 4d": 16, "Si 3p": 12, "Ge 4p": 7, "Ge 4s": 1, "the rest": 6}, "states_at_the_fermi_level_per_eV_per_atom_of_its_element": {"Sc 3d": 0.49, "Zr 4d": 0.85, "Ni 3d": 0.53, "Ge 4s": 0.014, "Ge 4p": 0.18, "Si 3p": 0.31}}, "ground_state": {"method": "r²SCAN", "program": "our DFT code", "energy_above_hull_meV_per_atom": 0, "magnetic_order": "none"}, "notes_on_the_results": {"notes": ["Within 1.5 eV of the Fermi level the density of states, per eV and atom and averaged over about 0.1 eV, is highest (1.47) at the lower end of that range. Within 1.5 eV of the Fermi level it is lowest (0.19) at +0.40 eV."]}, "run_times": {"this_property": ["Our DFT code, r²SCAN single point with density of states (11 atoms, 10×10×10 k-mesh, 18×18×18 k-mesh for the density of states): 86 s on 16 vCPUs (AMD EPYC)."]}}